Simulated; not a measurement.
{"formula": "Rb3SbAt", "space_group": "C2/m", "property": "Mössbauer parameters", "of": {"nucleus": "121Sb"}, "method": {"name": "r²SCAN+rVV10", "program": "dft", "known_error": "In our tests its isomer shifts missed 16 measured ones by 0.5 mm/s on average, and its quadrupole couplings missed 83 measured ones of various elements, three of them Sb's, by 10% in the median."}, "notes": ["The parameters are for atoms at rest. Velocities are for the γ ray of 37.13 keV. The coupling is eQVzz, for the ground level's tabulated quadrupole moment Q of −543 mb (Stone, IAEA, INDC(NDS)-0833, 2021).", "The isomer shift is against InSb, from the density at the nucleus by a straight line that is fitted to the measured shifts of 16 sites. In our tests that line put InSb itself at +0.47 mm/s, and not at zero. How well it ranks similar crystals hasn't been tested.", "Spin–orbit coupling is left out, which can move the gradients at and beside Sb and At. In our tests it moved some heavy elements' by next to nothing, and Bi's in Bi₂Se₃ by over half.", "The remaining notes are on the crystal's structure and ground state.", "Nearly all the compounds of At from which the hull is built are copies of like elements' compounds, so a missing competing phase is likelier than usual.", "Spin–orbit coupling, left out unless a result names it, is strong in At. In our r²SCAN tests it raised four astatides' formation energies by 0.2 eV per At atom, lowered KAtF₄'s by as much, and narrowed the astatides' gaps by up to 0.9 eV.", "The ground state's two gaps alone don't show whether spin–orbit coupling has inverted the bands.", "With spin–orbit coupling a gap in r²SCAN+rVV10 is usually too narrow, unless the bands are inverted, so it needn't be nearer the real one than the gap without."], "caution": "The crystal's structure or ground state is in some doubt; see the notes after the results.", "structure": {"cell": {"a": 12.025, "b": 5.981, "c": 14.064, "beta": 108.15}, "sites": [["Rb", "4i", 0.1015, 0, 0.3577], ["Rb", "4i", 0.3114, 0, 0.1657], ["Rb", "4i", 0.3609, 0, 0.9121], ["Sb", "4i", 0.043, 0, 0.9133], ["At", "4i", 0.2045, 0, 0.6379]], "relaxed_in": "r²SCAN+rVV10", "starting_structure": "a guess, made by putting other elements into another crystal's structure, with its cell estimated from like compounds, by learned potentials and a fit to DFT's volumes"}, "values": {"sites": {"Sb": {"isomer_shift_mm_per_s": 0.58, "quadrupole_coupling_mm_per_s": -19.24, "Vzz_1e21_V_per_m2": 43.9, "asymmetry": 0.04, "Vzz_axis": "towards a neighbouring Sb"}}}, "ground_state": {"method": "r²SCAN+rVV10", "program": "dft", "energy_above_hull_meV_per_atom": 23, "magnetic_order": "none"}, "notes_on_the_results": {"notes": ["By Löwdin's projections, Sb's valence shell holds 1.75 s and 4.42 p electrons, of which the p orbital along the axis of Vzz holds 1.03 electrons, and the two across it 1.70 each on average. These counts move charge from anions to cations, so they compare only between sites with like neighbours, and to about 0.03 electron. In our tests such counts followed large changes of a gradient, but not always those of about 10%. In a few test crystals an s electron was worth about −19 mm/s of shift, and a p electron +1.", "The remaining notes are on the crystal's structure and ground state.", "In r²SCAN+rVV10, a gap as narrow as this crystal's is often half the real one, or less."]}, "run_times": {"this_property": ["r²SCAN+rVV10 single point with electric field gradients (10 atoms, 100 k-points): 26 s on 16 vCPUs (Intel Xeon).", "r²SCAN+rVV10 single point (10 atoms, 100 k-points): 26 s on 16 vCPUs (Intel Xeon).", "Together these used 14 vCPU-minutes."]}}